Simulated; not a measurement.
{"formula": "CaNiO(AsO4)", "space_group": "P2_12_12_1", "property": "magnetic ground state among collinear orders", "method": {"name": "r²SCAN+U (U = 2.4 eV on Ni)", "program": "dft", "known_error": "On oxides and halides with a U in our tests, it told rightly whether a magnet has a net moment or is an antiferromagnet in 158 of 184, missed measured ordered moments by 0.3 μB on average, and gave an order to 10 of 11 that really have none. Its competing phases and elements may have used any of our builds. Put on one zero, their energies agreed within 0.13 meV per atom in nine of ten, but about one magnetic run in fifty ended in another state."}, "notes": ["The moments are spins alone, and a site's is that within a sphere whose radius is about 0.4 of its atom's shortest bond.", "A label such as O1 counts that element's sites, in the structure's order.", "In our tests on oxides, the gap in r²SCAN with a U missed measured ones by 0.5 eV on average, and was about as often too wide as too narrow."], "caution": "Some of these results are doubtful; see the notes after them.", "structure": {"cell": {"a": 5.77, "b": 7.459, "c": 8.757}, "sites": [["Ca", "4a", 0.0275, 0.1617, 0.1639], ["Ni", "4a", 0.2465, 0.2545, 0.5034], ["As", "4a", 0.0159, 0.5962, 0.7025], ["O", "4a", 0.0016, 0.1274, 0.4232], ["O", "4a", 0.0092, 0.9123, 0.9132], ["O", "4a", 0.0772, 0.7648, 0.5825], ["O", "4a", 0.2429, 0.1209, 0.7072], ["O", "4a", 0.2467, 0.4157, 0.317]], "relaxed_in": "r²SCAN+U (U = 2.4 eV on Ni)", "starting_structure": "a calculated one from the Alexandria database"}, "values": {"magnetic_order": "ferromagnetic", "kind_of_order_is_decided_in_this_method": true, "net_moment_μB_per_formula_unit": 1.0, "magnetisation_T": 0.12, "site_moments_μB": {"Ni": 1.08, "O1": -0.21, "O2": 0.05}, "list_of_orders": [{"order": "parallel spins", "energy_meV_per_magnetic_atom": 0}, {"order": "spins opposed in none of the Ni–Ni pairs at 2.89 Å, half at 5.71 Å and none at 5.77 Å", "energy_meV_per_magnetic_atom": 1.0}, {"order": "spins opposed in half of the Ni–Ni pairs at 2.89 Å, half at 5.71 Å and all at 5.77 Å", "energy_meV_per_magnetic_atom": 2.1}, {"order": "spins opposed in none of the Ni–Ni pairs at 2.89 Å, all at 5.71 Å and none at 5.77 Å", "energy_meV_per_magnetic_atom": 2.2}, {"order": "spins opposed in all of the Ni–Ni pairs at 2.89 Å, all at 5.71 Å and none at 5.77 Å", "energy_meV_per_magnetic_atom": 3.3}]}, "ground_state": {"method": "r²SCAN+U", "program": "dft", "energy_above_hull_meV_per_atom": 55}, "notes_on_the_results": {"notes": ["By their coarse meshes of k-points, the list's energies can be several meV off.", "This is the lowest state found from 17 collinear starts. The list's distances and energies, per Ni, are from rougher runs with fewer k-points, on the structure relaxed from parallel spins. With the full k-points, and relaxed only where that promised a gain, the best other state lies 1.0 meV per Ni higher. The list leaves out further states, from +2.6 up.", "The electrons with a U may settle in several states, and this is the lowest that a search found in this cell."]}}